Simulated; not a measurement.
{"film": "amorphous TiSi₂O₆", "guest": "Be", "method": "Plane-wave PAW DFT in our DFT code, at Γ, in fixed periodic cells with one added atom of the guest. Many starts were proposed by a learned potential, and r²SCAN found every structure here, with a cutoff of 330 eV, coarse grids and a held total spin. Energies are single points at those structures, with a free spin and the program's search for lower electronic states, in r²SCAN, r²SCAN+rVV10 and PBEsol at 570 eV, and in HSE06 and DD-PBE0 at 510 eV. (The cutoffs are smooth, and the program's warnings quote their upper ends, 10% higher.) Another method may prefer another site, spin or path than r²SCAN's. DD-PBE0 is PBE0 with 1/ε∞ of exact exchange, here 0.37. A full shell with a wide gap was tested for a magnetic state only in r²SCAN. There is no spin–orbit coupling, and no thermal or zero-point term. A cell's highest filled and lowest empty Kohn–Sham levels are given where they lie at the guest, shifted for its images, which can put them outside the gap.", "cells": "The film is modelled by 5 periodic cells, with no surface, which were chosen from 8 for a low energy and a wide gap. They were quenched from the melt, with springs to keep hot anions from pairing: 3 by the learned potential NEP89, under 1 GPa, at a median of about 10 K/ps and 2 by the learned potential PET-MAD-S 1.6 at a median of about 300 K/ps. The learned potential PET-MAD-S 1.6 then annealed each briefly and kept whichever of 210 or more local disturbances lowered it, and r²SCAN+rVV10 relaxed it to zero stress. This record uses 2 of them.", "check_against_measurements": "We found no measured energy of solution or charge level to check these against. Ten ions' bonds in silica, two silicate glasses and As₂Se₃ were a mean of 3.7% from those in X-ray absorption, and mostly too long, which missed our mark of 3%. The measured ions have compensating charges nearby, which these lack, and six are in a glass of another composition.", "known_errors": "Cells scatter by a median 0.14 eV, and in 10 trials another seed's first search moved the stablest energy by a mean of 0.15 eV (each about 6% of a typical one), and at worst by 0.65 eV. In cells four times as large, 9 energies at charge +1 moved by a mean of 0.02 eV (about 1%), 16 at +2 by 0.10 eV (2%), and 10 at higher charges by 0.25 eV (5%), and at worst by 0.53 eV. About a tenth of charged sites have a potential that is centred away from the guest, and can be further off. VASP's r²SCAN, at the same structures, differed from 21 energies of solution by a mean of 0.04 eV (1.5%). A search twice as hard found a site over 0.1 eV lower for 16 of 81 charges, and ended that much higher for 3. Real films have rarer and deeper sites, and other defects, than a few small cells do, and their density may differ.", "film_alone": {"atoms_in_a_cell": {"O": 72, "Si": 24, "Ti": 12}, "density_g_per_cm3": 2.47, "r²SCAN_permittivity_at_Γ_as_a_median_of_three_cells": {"static": 5.7, "optical": 2.7}, "gap_at_Γ_eV": {"r²SCAN": 3.78, "r²SCAN+rVV10": 3.78, "PBEsol": 3.38, "HSE06": 5.08, "DD-PBE0": 7.1}}, "definitions": "An energy of solution is that of moving one atom from its own crystal (hcp Be, relaxed in each semilocal method on a dense mesh), or from the vacuum, to the lowest site found in a cell. Any electrons go to or from the middle of that method's gap. A real contact sets another Fermi level, and each eV higher adds the charge × 1 eV, so a negative energy needn't mean that the metal dissolves. A charge is the whole cell's, and needn't be the guest's oxidation state. Its images are corrected by Kumagai and Oba's scheme. Charges from 0 to +2 were tried. A learned potential relaxed over 100 starts in a cell, in its voids and its bonds, and at each charge r²SCAN relaxed the lowest few and some others. In cell 1 r²SCAN also started from low sites found there for Cu, Zn and Ge. In cell 2 r²SCAN also started from low sites found there for Ge and Cu. The guest replaces no atom, so a slow reaction with the film could end lower. A charge has values only if r²SCAN leaves no loose electron, hole or spin in the film in at least half of the cells, though the film's own bonds may take up or give a pair of electrons. A level under 0 or over the gap lies in a band. Two of the film's atoms count as bonded up to 0.33 Å over their covalent radii's sum, unless both are Si, Ge, B or P and they share two or more N, O or C neighbours. A bond is listed as broken or made only if their distance also changes by over 0.5 Å, and a metal's contacts with metals, Si or Ge aren't listed.", "stablest_charge_at_mid-gap": {"r²SCAN": "+2", "r²SCAN+rVV10": "+2", "PBEsol": "+2", "HSE06": "+2", "DD-PBE0": "+2"}, "its_mean_energy_of_solution_eV": {"from_its_crystal": {"r²SCAN": -3.14, "r²SCAN+rVV10": -3.16, "PBEsol": -2.84}, "from_the_free_atom": {"r²SCAN": -6.94, "r²SCAN+rVV10": -7.04, "PBEsol": -6.82, "HSE06": -7.09, "DD-PBE0": -7.44}}, "methods_agree_on": {"the_sign_from_its_crystal": true, "the_sign_from_the_free_atom": true}, "by_charge": {"+2": {"mean_from_its_crystal_eV": {"r²SCAN": -3.14, "r²SCAN+rVV10": -3.16, "PBEsol": -2.84}, "mean_from_the_free_atom_eV": {"r²SCAN": -6.94, "r²SCAN+rVV10": -7.04, "PBEsol": -6.82, "HSE06": -7.09, "DD-PBE0": -7.44}, "r²SCAN_lowest_sites": {"cell 1": {"from_its_crystal_eV": -3.35, "charge_correction_in_that_eV": 1.03, "film's_bonds_changed": {"broken": {"Ti–O": 1}}, "neighbours_Å": "O 1.47, O 1.55, O 1.63", "guest's_Bader_charge_e": 1.76, "cell's_moment_μB": 0, "atoms_within_3.6_Å_of_the_guest_xyz": "O 0.43 0.53 -1.30; O -0.61 -1.39 0.29; O 0.03 1.04 1.26; O -2.25 1.32 -0.55; Ti -1.34 2.27 0.63; Si 1.23 0.89 2.42; Si 1.51 1.57 -1.85; Si -0.46 -2.81 -0.55; O 2.63 0.89 1.64; Ti -2.22 -1.94 1.43; O -0.50 -2.50 -2.13; O 1.01 -0.53 3.15; O -1.51 -1.17 2.87; O 1.66 2.89 -0.91"}, "cell 2": {"from_its_crystal_eV": -2.93, "charge_correction_in_that_eV": 1.1, "film's_bonds_changed": "none", "neighbours_Å": "O 1.55, O 1.65, O 1.67, O 1.70", "guest's_Bader_charge_e": 1.77, "cell's_moment_μB": 0, "atoms_within_3.6_Å_of_the_guest_xyz": "O -0.86 -0.97 0.83; O -0.21 1.34 0.93; O -0.50 0.45 -1.53; O 1.63 0.06 -0.51; Si 1.08 0.71 -1.97; Ti -1.88 0.66 1.60; Si 1.09 2.20 1.46; Si 2.78 -0.02 0.73; O -2.80 0.99 0.14; Ti -2.13 1.49 -1.53; O 2.24 1.10 1.76; Si -1.60 -2.03 1.85; O 2.60 -1.49 1.33; O 1.40 2.25 -2.07; O 1.57 -2.34 -1.94; O 1.54 -0.10 -3.25"}}}}, "charges_with_no_value": {"0": "In r²SCAN an electron lies in the film, away from the guest, in most or all of the cells.", "+1": "In r²SCAN an electron lies in the film, away from the guest, in most or all of the cells."}, "run_times": ["the guest's starting places, by geometry alone, 2 runs: 9 to 13 s each on 4 vCPUs (AMD EPYC 9755).", "relaxations with a learned potential, and not DFT, 12 runs (109 atoms): 3 to 17 s each on one shared H100.", "relaxations at each charge, in r²SCAN at the searches' cutoff, in our DFT code, 2 runs (109 atoms): 39 to 42 s each on one H100.", "relaxations at each charge, in r²SCAN at the searches' cutoff, in our DFT code, 2 runs (109 atoms): 219 to 348 s each on 4 vCPUs (AMD EPYC 9755).", "single points in r²SCAN, then r²SCAN+rVV10, then PBEsol, with the search for lower states, in our DFT code, 4 runs (108 to 109 atoms): 96 to 212 s each on 8 vCPUs (AMD EPYC, AMD EPYC 9755).", "single points in HSE06, then DD-PBE0, with the search for lower states, in our DFT code, 2 runs (108 atoms): 19 to 23 s each on one H200.", "relaxations of the film with the guest taken out, in r²SCAN at the searches' cutoff, in our DFT code, 2 runs (108 atoms): 84 to 111 s each on 4 vCPUs (AMD EPYC 9755).", "single points in HSE06, then DD-PBE0, with the search for lower states, in our DFT code, 2 runs (109 atoms): 27 to 31 s each on one H100.", "the free atom in r²SCAN, in our DFT code (1 atoms): 161 s on 8 vCPUs (AMD EPYC).", "the free atom in r²SCAN+rVV10, in our DFT code (1 atoms): 165 s on 8 vCPUs (AMD EPYC).", "the free atom in PBEsol, in our DFT code (1 atoms): 28 s on 8 vCPUs (AMD EPYC).", "the free atom in HSE06, in our DFT code (1 atoms): 61 s on 8 vCPUs (AMD EPYC).", "the free atom in DD-PBE0, in our DFT code (1 atoms): 34 s on 8 vCPUs (AMD EPYC 9755).", "the guest's own crystal, relaxed in r²SCAN, in our DFT code (2 atoms): 19 s on 8 vCPUs (AMD EPYC).", "the guest's own crystal, relaxed in r²SCAN+rVV10, in our DFT code (2 atoms): 23 s on 8 vCPUs (AMD EPYC).", "the guest's own crystal, relaxed in PBEsol, in our DFT code (2 atoms): 16 s on 8 vCPUs (AMD EPYC)."]}